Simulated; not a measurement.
{"formula": "Ce3NpO8", "space_group": "R-3m", "property": "magnetic ground state among collinear orders", "method": {"name": "r²SCAN+U (U = 1 eV on Ce and 1 eV on Np)", "program": "dft", "known_error": "Our tests don't give its error for the magnetic order of a compound of Np or Pu, and it can choose the wrong order, or give one to a crystal that really has none."}, "notes": ["The moments are spins alone, and a site's is that within a sphere whose radius is about 0.4 of its atom's shortest bond.", "A label such as Ce2 counts that element's sites, in the structure's order.", "The values with spin–orbit coupling rest on a further run, with no atom moved and the spins started along c. All the others leave it out. A small change in an actinide's spin doesn't show that the coupling matters little.", "The moments on neptunium are the spins alone, without the orbital moment, which opposes the spin and is usually as large or larger. The real moments on neptunium, and their order, may be quite different, or they may vanish.", "In our tests on UO₂, CeO₂ and CeF₃, the gap in r²SCAN+U was about 1 to 3 eV too narrow (against the measured gaps in Chen and Kaltsoyannis, J. Phys. Chem. C 126, 11426, 2022; Lukens et al., Chemical Science, 2023; and Itoh et al., Journal of Luminescence, 2009).", "With spin–orbit coupling a gap in r²SCAN+U is usually too narrow, so it needn't be nearer the real one than the gap without."], "caution": "Some of these results are doubtful; see the notes after them.", "values": {"magnetic_order": "ferromagnetic", "kind_of_order_is_decided_in_this_method": false, "net_moment_μB_per_formula_unit": 3.0, "magnetisation_T": 0.22, "site_moments_μB": {"Ce2": 0.03, "Np": 2.65}, "with_spin_orbit": {"sizes_of_spin_moments_μB": {"Np": 2.51}, "net_spin_moment_μB_per_formula_unit": 2.86}, "without_it_on_the_same_k_points": {"sizes_of_spin_moments_μB": {"Np": 2.65}, "net_spin_moment_μB_per_formula_unit": 3.0}, "list_of_orders": [{"order": "spins opposed in none of the Np–Np pairs at 3.85 Å, none at 6.66 Å and all at 12.75 Å", "energy_meV_per_magnetic_atom": -0.2}, {"order": "parallel spins", "energy_meV_per_magnetic_atom": 0}, {"order": "spins opposed in 2/3 of the Np–Np pairs at 3.85 Å, 1/3 at 6.66 Å and 2/3 at 12.75 Å", "energy_meV_per_magnetic_atom": 4.1}, {"order": "spins opposed in 2/3 of the Np–Np pairs at 3.85 Å, 1/3 at 6.66 Å and 1/3 at 12.75 Å", "energy_meV_per_magnetic_atom": 4.1}]}, "structure": {"cell": {"a": 3.846, "c": 37.653}, "sites": [["Ce", "3a", 0, 0, 0], ["Ce", "6c", 0, 0, 0.25], ["Np", "3b", 0, 0, 0.5], ["O", "6c", 0, 0, 0.0626], ["O", "6c", 0, 0, 0.1872], ["O", "6c", 0, 0, 0.3125], ["O", "6c", 0, 0, 0.4378]], "relaxed_in": "r²SCAN+U (U = 1 eV on Ce and 1 eV on Np)", "starting_structure": "a calculated one, made by putting other elements into a structure from the Materials Project or the Crystallography Open Database and relaxing it with the learned potential PET-OMat"}, "ground_state": {"method": "r²SCAN+U", "program": "dft", "energy_above_hull_meV_per_atom": 0}, "notes_on_the_results": {"notes": ["By their coarse meshes of k-points, the list's energies can be several meV off.", "The magnetic order is undecided, since the lowest states are too close to rank with confidence. One of them has opposed spins and no net moment, and the values are for another.", "This is the lowest state found from seven collinear starts. The list's distances and energies, per Np, are from rougher runs with fewer k-points, on the structure relaxed from parallel spins. With the full k-points, and relaxed only where that promised a gain, the best other state lies within 0.1 meV per Np of it. The list leaves out further states, from +4.3 up.", "The electrons with a U may settle in several states, and this is the lowest that a search found in this cell. The orbitals with a U have less symmetry than the starting structure, and the atoms were free to follow. A run that starts from free atoms' orbitals, with high parallel spins, ends instead in another insulating state. That lies 4 meV per atom above the lowest state that a search of the orbitals finds, with both on a starting guess that a learned potential had relaxed and DFT hadn't."]}}